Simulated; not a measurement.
{"formula": "HfZr2Ni2Pd2P4", "space_group": "Pm", "property": "Bader charges", "method": {"name": "r²SCAN, with Bader's analysis of the density", "program": "our DFT code", "known_error": "In our tests on over 100 crystals, our DFT code's and VASP's mean charges of an element differed by 0.01 e in the median, and by about 0.3 e at most, in perchlorates, where our DFT code's match a calculation with all the electrons."}, "notes": ["Sites are numbered by element in the order of the structure's list, and are given only where an element's atoms differ by 0.05 e or more.", "A Bader charge is not an oxidation state: in a salt it's usually smaller, and in an alloy it also counts how the atoms share the space.", "Our own script averages the atoms' charges, and gives any maximum of the density on a bond between two like atoms of a non-metal or metalloid to those atoms.", "Electrons between the atoms, as in an electride, count as an atom's unless the density has a maximum there.", "The values leave out spin–orbit coupling."], "values": {"mean_charges_e": {"Hf": 1.8, "Zr": 1.7, "Ni": -0.14, "Pd": -0.39, "P": -1.04}, "charges_of_unlike_sites_e": {"Pd1": -0.45, "Pd2": -0.33, "P1": -1.07, "P2": -1.23, "P3": -0.93, "P4": -0.92}, "mean_basin_volumes_Å3": {"Hf": 12.8, "Zr": 13.2, "Ni": 12.0, "Pd": 17.5, "P": 18.7}}, "structure": {"cell": {"a": 6.454, "b": 3.752, "c": 7.142, "beta": 91.36}, "sites": [["Hf", "1a", 0, 0, 0], ["Zr", "1b", 0.0543, 0.5, 0.6226], ["Zr", "1b", 0.5486, 0.5, 0.4687], ["Ni", "1a", 0.8969, 0, 0.3653], ["Ni", "1b", 0.159, 0.5, 0.2509], ["Pd", "1a", 0.3736, 0, 0.752], ["Pd", "1b", 0.671, 0.5, 0.881], ["P", "1a", 0.2582, 0, 0.4099], ["P", "1a", 0.7681, 0, 0.6694], ["P", "1b", 0.2779, 0.5, 0.9526], ["P", "1b", 0.7966, 0.5, 0.1997]], "relaxed_in": "r²SCAN", "starting_structure": "a calculated one from the Open Quantum Materials Database"}, "ground_state": {"method": "r²SCAN", "program": "our DFT code", "energy_above_hull_meV_per_atom": 52, "magnetic_order": "none"}, "run_times": {"this_property": ["Our DFT code, r²SCAN single point with Bader charges (11 atoms, 512 k-points): 28 s on 16 vCPUs (AMD EPYC)."]}}